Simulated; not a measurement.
{"material": "amorphous Ge₂₉Sn₂₇In₂₃Zn₂₁ oxide", "family": "amorphous oxide semiconductors", "design": {"base": "Sn", "second": "In", "second_percent": 23, "third": "Ge", "third_percent": 29, "fourth": "Zn", "fourth_percent": 21}, "nominal_atomic_percent": {"Ge": 10.84, "In": 8.6, "O": 62.62, "Sn": 10.09, "Zn": 7.85}, "method": "One cell of this glass, which learned potentials quenched from the melt and DFT then relaxed. One cell's values scatter about the glass's. Springs kept the hot anions from pairing. So fast a quench leaves more disorder than a real glass has, and the composition may really crystallise or unmix. VASP then calculated the cells in r²SCAN+rVV10 at one k-point, without spin. A cell counts as relaxed if no force is over 0.15 eV/Å. A learned potential proposes how the ions follow a strain or a field, and directions in which it slides are pinned. That can leave one cell's modulus a fifth too high. The moduli are Voigt's averages, an upper bound. Neighbours are counted within 1.32 times the cation's usual distance to its three nearest anions, and their means are over the cations. The mean bond length averages each kind of bond's median. The formation energy is from the elements' crystals and molecules, whose runs had their own cutoff and k-meshes, with no correction. The electrons' responses are plain r²SCAN's. ε∞ is from our DFT code, by perturbation theory on a 3×3×3 mesh, with the cells as VASP had relaxed them. The ions' part of κ is VASP's, with Born charges from a finite field at one k-point. The spectrum is VASP's, of independent electrons on a 3×3×3 mesh, with the empty bands raised by HSE06's shift. Tauc's line is fitted where α is 30,000 to 200,000 per cm, and no gap is given where it ends well below the cells' lowest transitions. The index is at 633 nm, from our DFT code's ε∞, with that spectrum's dispersion.", "check_against_measurements": {"summary": "Against measurements on dense films and bulk glasses of oxides and oxynitrides, this method's mean error, and its root-mean-square error in a change, were: density 1% low and 5% (45 cases); Young's modulus 18% low and 21% (29 cases); index 1% high and 3% (34 cases); dielectric constant κ 3% low and 37% (76 cases); Tauc gap 13% low and 23% (31 cases, and 1 with no value). Over amorphous materials of all sorts, they were 1% high and 2% for 50 bond lengths, and 1% high and 13% for 53 coordination numbers. No formation energy or thermal conductivity was compared. Those cases had ε∞ from VASP's finite field at one k-point, so the index and κ with our DFT code's ε∞ haven't been compared with measurements.", "properties": {"density": {"bar": "met", "least_change_taken_as_resolved": "12%"}, "Young's modulus": {"bar": "missed, with an error in a change of 21% (23% among films), against a bar of 11% and 64% for predicting no change", "least_change_taken_as_resolved": "26%"}, "refractive index": {"bar": "missed, with an error in a change of 4.1% among films, against a bar of 3.5% and 19% for predicting no change", "least_change_taken_as_resolved": "7%"}, "dielectric constant κ": {"bar": "missed, with an error in a change of 37% (45% among films), against a bar of 15% and 90% for predicting no change", "least_change_taken_as_resolved": "57%"}, "mean bond length": {"bar": "missed, with an error in a change of 2.7% among films, against a bar of 2% and 22% for predicting no change", "least_change_taken_as_resolved": "4%"}, "mean coordination number": {"bar": "missed, with an error in a change of 13% (15% among films), against a bar of 10% and 69% for predicting no change", "least_change_taken_as_resolved": "17%"}}}, "atoms_in_the_cell": {"Ge": 11, "In": 8, "O": 62, "Sn": 10, "Zn": 8}, "density_g_per_cm3": 5.703, "youngs_modulus_gpa": 97.828, "mean_coordination": 5.054, "mean_bond_length_angstrom": 1.999, "formation_energy_ev_per_atom": -1.723, "static_dielectric_constant": 11.999, "refractive_index": 1.988, "bulk_modulus_gpa": 91.164, "shear_modulus_gpa": 37.024, "electronic_dielectric_constant": 3.8, "hse06_gap_between_levels_at_gamma_ev": 2.712, "failures": [], "structure_from_the_learned_potential": {"cubic_cell_side_angstrom": 10.901, "positions_angstrom": {"Ge": [[2.665, 7.44, 4.566], [5.419, 3.806, 2.687], [8.298, 2.665, 3.398], [8.739, 8.194, 1.601], [1.409, 1.269, 10.539], [4.826, 1.989, 5.802], [9.296, 4.654, 7.805], [7.95, 0.263, 1.862], [0.292, 9.287, 5.334], [0.659, 6.133, 6.653], [10.252, 0.22, 7.944]], "In": [[2.278, 6.335, 1.449], [4.075, 7.851, 9.1], [6.49, 9.715, 10.65], [4.984, 0.021, 3.006], [4.329, 4.301, 8.236], [0.354, 7.676, 9.97], [6.767, 6.379, 8.317], [8.014, 0.261, 5.436]], "O": [[4.091, 7.596, 0.686], [3.887, 8.323, 5.466], [10.218, 3.778, 9.007], [1.066, 4.885, 2.481], [5.922, 4.982, 9.618], [5.679, 2.738, 1.318], [3.68, 3.943, 3.068], [8.881, 6.327, 8.285], [1.017, 6.236, 8.416], [5.116, 2.418, 8.77], [3.699, 1.013, 6.812], [0.994, 10.67, 0.563], [1.696, 2.967, 5.558], [6.324, 0.147, 8.851], [5.551, 8.947, 3.262], [4.308, 10.214, 10.539], [6.747, 3.528, 3.793], [2.818, 1.734, 0.687], [8.796, 1.87, 1.804], [2.67, 4.671, 0.222], [0.266, 1.231, 6.842], [1.251, 8.331, 4.115], [0.147, 5.783, 0.092], [7.039, 7.948, 1.098], [6.481, 1.704, 6.299], [4.282, 9.604, 7.911], [9.468, 3.998, 3.349], [2.232, 8.562, 9.648], [4.613, 6.319, 7.816], [7.337, 0.894, 3.531], [8.634, 4.444, 0.589], [9.484, 9.673, 5.803], [6.28, 9.999, 5.708], [7.67, 2.466, 10.051], [6.236, 0.021, 1.415], [5.785, 5.251, 1.642], [9.363, 6.896, 2.548], [10.668, 7.521, 6.134], [10.086, 9.439, 8.549], [2.118, 6.003, 5.587], [1.274, 8.063, 1.126], [1.348, 9.633, 6.66], [8.311, 10.744, 0.126], [1.088, 2.015, 2.933], [8.817, 9.698, 2.533], [3.439, 6.744, 3.169], [10.609, 0.98, 9.57], [2.331, 3.752, 8.393], [4.42, 3.68, 6.136], [8.599, 0.746, 7.53], [6.122, 6.507, 4.012], [10.467, 4.772, 6.471], [9.198, 1.981, 4.843], [4.425, 1.567, 4.174], [2.3, 0.963, 9.037], [0.424, 10.799, 4.262], [9.535, 8.32, 0.033], [7.143, 7.744, 6.718], [6.205, 8.206, 9.259], [7.754, 3.896, 7.54], [0.586, 2.858, 0.162], [3.113, 10.17, 2.392]], "Sn": [[2.143, 3.268, 1.76], [5.461, 7.194, 2.212], [6.747, 3.957, 0.153], [1.08, 4.503, 9.73], [7.116, 2.005, 8.215], [0.282, 1.859, 4.808], [5.95, 8.128, 5.084], [10.007, 5.172, 1.864], [2.765, 9.318, 0.616], [4.274, 0.531, 8.9]], "Zn": [[1.96, 2.131, 7.341], [9.484, 2.634, 10.686], [6.286, 9.495, 7.623], [9.11, 8.159, 7.153], [10.056, 10.196, 10.595], [2.958, 4.221, 4.914], [3.146, 9.951, 6.432], [1.405, 0.1, 2.616]]}}, "structure_relaxed_by_dft": {"cubic_cell_side_angstrom": 10.877, "positions_angstrom": {"Ge": [[2.659, 7.433, 4.538], [5.404, 3.787, 2.709], [8.28, 2.67, 3.406], [8.728, 8.176, 1.617], [1.406, 1.269, 10.504], [4.823, 2.0, 5.781], [9.273, 4.637, 7.781], [7.932, 0.276, 1.859], [0.279, 9.267, 5.323], [0.655, 6.113, 6.62], [10.243, 0.196, 7.918]], "In": [[2.27, 6.325, 1.42], [4.064, 7.835, 9.089], [6.492, 9.685, 10.624], [4.958, 0.033, 2.976], [4.307, 4.285, 8.244], [0.326, 7.669, 9.908], [6.747, 6.347, 8.301], [7.992, 0.268, 5.429]], "O": [[4.081, 7.578, 0.663], [3.881, 8.3, 5.459], [10.191, 3.757, 8.986], [1.073, 4.88, 2.469], [5.902, 4.962, 9.611], [5.688, 2.71, 1.347], [3.662, 3.953, 3.056], [8.871, 6.312, 8.279], [1.013, 6.215, 8.381], [5.099, 2.4, 8.754], [3.694, 1.006, 6.775], [0.993, 10.652, 0.575], [1.702, 2.971, 5.539], [6.317, 0.132, 8.831], [5.528, 8.931, 3.248], [4.294, 10.186, 10.52], [6.745, 3.554, 3.813], [2.831, 1.739, 0.662], [8.794, 1.876, 1.803], [2.672, 4.658, 0.201], [0.264, 1.238, 6.822], [1.251, 8.338, 4.087], [0.144, 5.783, 0.081], [7.029, 7.916, 1.103], [6.475, 1.7, 6.291], [4.272, 9.572, 7.892], [9.474, 3.985, 3.342], [2.212, 8.54, 9.621], [4.591, 6.299, 7.801], [7.317, 0.908, 3.525], [8.619, 4.456, 0.589], [9.455, 9.669, 5.828], [6.264, 9.976, 5.693], [7.65, 2.465, 10.041], [6.219, 0.023, 1.398], [5.763, 5.23, 1.642], [9.367, 6.89, 2.579], [10.638, 7.504, 6.097], [10.075, 9.39, 8.544], [2.12, 5.995, 5.56], [1.254, 8.052, 1.129], [1.339, 9.614, 6.653], [8.303, 10.736, 0.123], [1.094, 2.01, 2.925], [8.792, 9.688, 2.544], [3.435, 6.732, 3.144], [10.599, 0.976, 9.546], [2.319, 3.722, 8.383], [4.415, 3.689, 6.132], [8.585, 0.741, 7.53], [6.112, 6.486, 3.995], [10.432, 4.75, 6.43], [9.172, 1.991, 4.858], [4.453, 1.613, 4.131], [2.296, 0.934, 9.006], [0.392, 10.785, 4.261], [9.508, 8.299, 0.042], [7.125, 7.7, 6.693], [6.201, 8.173, 9.238], [7.715, 3.895, 7.536], [0.583, 2.855, 0.171], [3.097, 10.142, 2.396]], "Sn": [[2.145, 3.259, 1.752], [5.444, 7.177, 2.198], [6.735, 3.951, 0.178], [1.069, 4.49, 9.705], [7.103, 1.992, 8.209], [0.278, 1.877, 4.795], [5.935, 8.106, 5.065], [9.994, 5.171, 1.865], [2.746, 9.298, 0.614], [4.267, 0.516, 8.877]], "Zn": [[1.96, 2.116, 7.315], [9.463, 2.602, 10.684], [6.277, 9.46, 7.6], [9.078, 8.121, 7.136], [10.046, 10.179, 10.602], [2.958, 4.233, 4.902], [3.138, 9.935, 6.406], [1.381, 0.081, 2.623]]}}, "run_times": ["r²SCAN response to a field in our DFT code, 4 runs (99 to 104 atoms): 28 to 33 s each on one H100."]}